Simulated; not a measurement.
{"formula": "Al2O3", "space_group": "Pbcn", "property": "point defect", "of": {"defect": "Ti on Al's site"}, "method": {"name": "r²SCAN supercell at one k-point, searched from several starting structures in PBEsol, relaxed in VASP, given its energies by single points in our DFT code, corrected for its size, and set against HSE06's band edges", "program": "VASP 6.6.1 for the supercells' structures, with our DFT code for their energies, our DFT code for the band edges and the permittivity, and pydefect 0.10.1 for the correction", "known_error": "Twenty-nine levels of Ti to Cu, nearly all in tetrahedral semiconductors, were 0.2 eV from measured ones on average, but both in gaps of over 3.5 eV were 0.8 too high; formation energies were 0.5 eV off for Schottky and Frenkel pairs, nearly all in halides, and a like calculation of neutral oxygen vacancies was 0.8 eV off. All those tests but the oxygen vacancies' had VASP's energies for the supercells, and not our DFT code's. The cells weren't relaxed again in our DFT code, which would usually change the energies only slightly. A capture's relaxation and emission peak are more sensitive to that."}, "notes": ["Charges from +1 to −3 were calculated, in a supercell of 80 atoms whose images lie 9.6 Å apart. There, at one mean-value k-point, away from Γ, VASP relaxed 22 defect structures with PBEsol, and then, with r²SCAN, the best at each charge that the defect held. A relaxation stops, often at its first step in the second functional, once it is predicted to gain under 4 meV more in the first or 8 meV in the second, and that gain is counted. One that runs out of steps may have up to 50 meV left. The size correction (after Kumagai and Oba) uses a static permittivity of 9.9 to 13.8 by axis.", "Where Ti has a partly filled d or f shell, its levels are less sure, since r²SCAN misplaces such a shell.", "Each charge's spin was chosen at a k-point that splits degenerate levels, and in PBEsol unless another came close there, so a higher one may be the true one. Only the nearest neighbours are listed, so longer bonds may be left out. HSE06 often makes so wide a gap too narrow, by a few tenths of an eV or, in the widest, by over 2 eV, so levels may lie further from one edge or both than is given, and one just inside the true gap may be missed. The edges' error also passes into the formation energies of charged states, and of those with a shallow or localised carrier.", "The remaining notes are on the crystal's structure and ground state.", "The gap in r²SCAN is typically 20 to 30% too narrow, by our tests."], "caution": "Some of these results are doubtful; see the notes after them.", "values": {"host_band_gap_eV": 7.49, "stable_charges": [1, 0, -1], "transition_levels": [{"charges": "+1/0", "above_valence_band_eV": 4.21, "below_conduction_band_eV": 3.28}, {"charges": "0/-1", "above_valence_band_eV": 6.29, "below_conduction_band_eV": 1.2}], "formation_energy_with_fermi_level_at_valence_band_top_eV": {"+1": -3.07, "0": 1.14, "-1": 7.43, "-2": 15.67}, "formation_energy_with_fermi_level_in_mid_gap_eV": 0.67, "growth_for_these_energies": {"favours_the_defect": "most", "chemical_potentials_from_elements_at_0_K_eV": {"Ti": -0.6, "Al": -0.43}, "in_equilibrium_with": ["solid Ti₃Al₂O from Alexandria", "solid Al₄TiO₈ (structure by analogy)"]}, "unpaired_electrons": {"+1": 0, "0": 1, "-1": 2}, "capture_of_a_carrier": {"charge_before": 0, "captures": "hole", "zero_phonon_line_eV": 4.21, "relaxation_energy_eV": 1.11, "mean_phonon_energy_meV": 86, "huang_rhys_factor": 12.9, "classical_barrier_to_nonradiative_capture_eV": 2.17, "emission_peak_if_radiative_eV": 3.1, "emission_width_at_300_K_eV": 0.75}}, "structure": {"cell": {"a": 7.018, "b": 4.798, "c": 4.939}, "sites": [["Al", "8d", 0.1093, 0.2479, 0.031], ["O", "4c", 0, 0.9501, 0.25], ["O", "8d", 0.1541, 0.393, 0.3981]], "relaxed_in": "r²SCAN", "starting_structure": "a calculated one from the Materials Project"}, "ground_state": {"method": "r²SCAN", "program": "our DFT code", "energy_above_hull_meV_per_atom": 101, "magnetic_order": "none"}, "notes_on_the_results": {"notes": ["Aligned by the mean electrostatic potential, HSE06's valence-band top lies 0.89 eV below r²SCAN's, and its conduction-band bottom 0.02 eV above r²SCAN's, whose gap is 6.57 eV with the supercell's settings. Unless it is said below, a deep level stays put while those edges move, so its depth changes by that edge's shift.", "The formation energies and levels are from single points in our DFT code with r²SCAN, at the same k-point, on the structures that VASP relaxed: the perfect cell's and the defect's at charges of +1, 0, −1, −2 and −3. The elements' energies are our DFT code's too, as the chemical potentials are. The structures, the spins, the orbitals that decide which states count and the relaxation that follows a capture are VASP's. So are r²SCAN's own gap and band edges above, and the energy by which the perfect crystal traps a carrier, which therefore compares only roughly with the energies here.", "At a charge of +1, it has 6 O at 1.90 to 2.12 Å, where Al had 6 O at 1.85 to 2.01 Å. At a charge of 0, with one unpaired electron and 96% of the atoms' spin on one Ti, it has 6 O at 1.96 to 2.14 Å, where Al had 6 O at 1.85 to 2.01 Å. At a charge of −1, with two unpaired electrons and 96% of the atoms' spin on one Ti, it has 6 O at 2.04 to 2.18 Å, where Al had 6 O at 1.85 to 2.01 Å.", "At a charge of 0 the defect can capture a hole from the valence-band top, which frees 4.21 eV. The atoms then move, by 1.1 amu^½ Å in mass-weighted distance, and give 1.11 eV to phonons, so the emission peaks at 3.10 eV. Of that relaxation, 0.49 eV is the correction for the cell's size, mostly for the ions' polarisation beyond it. The motion and its forces are only those within the cell. By the forces that set off that motion, the phonons' mean energy is 86 meV, and so the Huang–Rhys factor is 13. That makes the band 0.73 eV wide at half its height in the cold, and 0.75 eV at 300 K. The two states' parabolas cross 2.2 eV up, which is the classical barrier to capture without light. Any error in HSE06's gap passes into these energies. Stiff modes rule the phonons' mean energy, so the Huang–Rhys factor is a lower bound. This isn't the light of a transition within Ti's own d or f shells, which wasn't calculated. The hole is taken from its band's edge, though by this method it first traps itself in this crystal, by 1.03 eV, which would lower the zero-phonon line by as much. In our tests in GaN, this method's emission peaks were 0.15 to 0.9 eV too low.", "With the Fermi level at the valence-band top, the formation energy is 23.90 eV at a charge of −3. By these runs that charge is never stable, and in a larger cell the defect may not keep it.", "O₂ is taken as no richer than at 1000 K and 1 bar, and all else is at 0 K. With the Fermi level less than 3.07 eV above the valence-band top, or less than 0.06 eV below the conduction-band bottom, its energy is below zero, so it would form until it had pushed the Fermi level back.", "The remaining notes are on the crystal's structure and ground state.", "The crystal lies 101 meV per atom above another structure of this formula, a measured one (COD 2300448) in space group R-3c."]}, "run_times": {"this_property": ["Our DFT code, r²SCAN single point, 7 runs: from 9 s (20 atoms, 72 k-points) to 78 s (80 atoms, 1 k-point, spin-polarised, charged cell) on 4 vCPUs (Intel Xeon), summing to 4.9 min.", "Our DFT code, HSE06 single point (20 atoms, 32 k-points): 9 s on 16 vCPUs (AMD EPYC).", "Our DFT code, r²SCAN single point with band energies (20 atoms, 96 k-points, bands at 4 k-points): 6 s on 16 vCPUs (AMD EPYC).", "Our DFT code, r²SCAN DFPT Γ-point phonons, permittivity and Born charges with their ground state (20 atoms, 72 k-points, further k-points of its own for the field's response): 20 s on 16 vCPUs (AMD EPYC).", "pydefect, finite-size charge corrections, 26 runs: 2 to 3 s each on 4 vCPUs (AMD EPYC), summing to 72 s.", "Its runs, timed or not, include those on the perfect crystal, and any on an element, but not those behind its hull of competing phases."]}}